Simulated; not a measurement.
{"formula": "Rb7K5O6", "space_group": "Amm2", "property": "spin–orbit splittings at the band edges", "method": {"name": "r²SCAN with spin–orbit coupling", "program": "dft", "known_error": "In our tests on 11 semiconductors with no atom heavier than tellurium, r²SCAN's split-off energies were typically 5% under the measured ones (in Carrier and Wei, arXiv:cond-mat/0403409), while its gaps are usually too narrow, and its spin splittings have had only one test against measurement (Sakano et al., arXiv:1205.3005)."}, "notes": ["The bands, and so the gap, were made self-consistent with spin–orbit coupling, with no atom moved.", "Coordinates of k are in the reciprocal axes of the conventional cell."], "caution": "The crystal's structure or ground state is in some doubt; see the notes after the results.", "values": {"r²SCAN_gap_without_the_coupling_eV": 0.98, "r²SCAN_gap_with_the_coupling_eV": 0.98, "valence_top_at": "near k = (0.5, 0.5, 0.44)", "conduction_bottom_at": "Γ", "valence_spin_splitting_meV": 0, "valence_spin_splitting_coefficient_α_eV_Å": "under 0.05", "conduction_spin_splitting_meV": 0, "conduction_spin_splitting_coefficient_α_eV_Å": "under 0.05"}, "structure": {"cell": {"a": 12.938, "b": 8.853, "c": 8.369}, "sites": [["Rb", "2a", 0, 0, 0], ["Rb", "4e", 0.5, 0.1905, 0.2594], ["Rb", "8f", 0.1693, 0.1903, 0.3606], ["K", "2a", 0, 0, 0.6246], ["K", "4c", 0.344, 0, 0.6245], ["K", "4c", 0.3271, 0, 0.9999], ["O", "2a", 0, 0, 0.3155], ["O", "2b", 0.5, 0, 0.842], ["O", "4c", 0.1724, 0, 0.7851], ["O", "4c", 0.3346, 0, 0.3126]], "relaxed_in": "r²SCAN+rVV10", "starting_structure": "a calculated one from the Alexandria database"}, "ground_state": {"method": "r²SCAN+rVV10", "program": "dft", "energy_above_hull_meV_per_atom": 87, "magnetic_order": "none"}, "notes_on_the_results": {"notes": ["Without the coupling, neither edge is a threefold level that lies clear of the other bands, so no split-off energy is given.", "Spins at the valence edge: the band's two branches lie within 1 meV of each other. Near the zone-boundary point k = (0.5, 0.5, 0.5) they have no splitting that is linear in k, or one with a coefficient under 0.05 eV Å. The fit gives about 0.027, which is too small to be resolved here.", "Spins at the conduction edge: the band's two branches lie within 1 meV of each other. Near Γ they have no splitting that is linear in k, or one with a coefficient under 0.05 eV Å.", "The remaining notes are on the crystal's structure and ground state.", "At its size, the gap in r²SCAN+rVV10 is typically 20 to 40% too narrow, by our tests, and can be under half the real one."]}, "run_times": {"this_property": ["r²SCAN single point, 2 runs (18 atoms): 25 s (18 k-points) and 41 s (72 k-points) on 4 vCPUs (Intel Xeon).", "r²SCAN single point with band energies, 2 runs (18 atoms, 48 k-points): 8 s (bands at 34 k-points) and 11 s (bands at 70 k-points) on 16 vCPUs (AMD EPYC).", "r²SCAN+SOC single point with band energies (18 atoms, 48 k-points, with a search for the band edges over many further k-points): 46 s on 16 vCPUs (AMD EPYC).", "Together these used 22 vCPU-minutes."]}}